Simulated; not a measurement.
{"formula": "Ba2Mg6Sn3", "space_group": "P-62m", "property": "relaxed structure and formation energy", "method": {"name": "r²SCAN", "program": "dft", "known_error": "On alloys and other crystals with few anions or none in our tests, it missed measured formation enthalpies by 0.05 eV per atom and volumes by 1.5% on average. Its competing phases and elements may have used any of our builds. Put on one zero, their energies agreed within 0.13 meV per atom in nine of ten, but about one magnetic run in fifty ended in another state."}, "notes": ["A learned potential took the relaxation's first steps, and DFT finished it. No distortion of lower symmetry was looked for, except any that an order of spins or orbitals brings, so the crystal may be unstable against one.", "The values with spin–orbit coupling rest on a further run, with no atom moved. All the others leave it out.", "The hull is built from a list of measured and predicted phases of these elements, in the same method. Most of those were relaxed by a learned potential and then loosely by DFT, which in a few left the potential's cell as it was.", "The states at the Fermi level are averaged over about 0.1 eV.", "A label such as Mg1 counts that element's sites, in the structure's order.", "The formation energy is relative to bcc Ba, hcp Mg and grey Sn.", "Our list of phases has no other structure of this formula, so none was compared.", "r²SCAN puts grey tin, the reference for Sn, about 0.1 eV per atom too far below white tin, the metal (against the real difference in Mehl et al., arXiv:2010.07168). So a metal's formation energy can be about 0.1 eV too high for each Sn atom, as our fit to measured intermetallics also finds, with a wide scatter. That changes its energy above the hull only where elemental Sn is a competing phase."], "structure": {"cell": {"a": 8.84, "c": 4.839}, "sites": [["Ba", "2c", "1/3", "2/3", 0], ["Mg", "3f", 0.1952, 0, 0], ["Mg", "3g", 0.7102, 0, 0.5], ["Sn", "3g", 0.3708, 0, 0.5]], "relaxed_in": "r²SCAN", "before_relaxation": {"source": "a calculated one from the Alexandria database", "space_group": "P-62m", "cell": {"a": 8.86, "c": 4.853}, "sites": [["Ba", "2c", "1/3", "2/3", 0], ["Mg", "3f", 0.1945, 0, 0], ["Mg", "3g", 0.7131, 0, 0.5], ["Sn", "3g", 0.3736, 0, 0.5]]}}, "values": {"formation_energy_eV_per_atom": -0.427, "energy_above_hull_meV_per_atom": 28, "cohesive_energy_eV_per_atom": 2.62, "band_gap_eV": 0.0, "states_at_fermi_level_per_eV_per_atom": 0.34, "unenhanced_sommerfeld_coefficient_mJ_per_K2_per_mol_of_atoms": 0.79, "density_g_per_cm3": 3.94, "volume_Å3_per_atom": 29.77, "magnetic_order": "none", "formation_energy_with_spin_orbit_eV_per_atom": -0.429, "band_gap_with_spin_orbit_eV": 0.0, "states_at_fermi_level_with_spin_orbit_per_eV_per_atom": 0.33, "dimensions_of_bonding": 3, "is_polar": false, "nearest_neighbours_Å": {"Mg–Sn": 2.87, "Ba–Sn": 3.7}, "neighbours": {"Ba": "6 Sn at 3.70 Å and 9 Mg (3 at 3.71 and 6 at 3.98 Å)", "Mg1": "2 Sn at 2.87 Å, 6 Mg (2 at 2.99 and 4 at 3.31 Å) and 2 Ba at 3.71 Å", "Mg2": "3 Sn (2 at 2.99 and 1 at 3.00 Å), 4 Mg at 3.31 Å and 4 Ba at 3.98 Å", "Sn": "5 Mg (2 at 2.87, 2 at 2.99 and 1 at 3.00 Å) and 4 Ba at 3.70 Å"}, "lowest_mixture_of_other_formulas": [{"formula": "BaMgSn", "space_group": "P4/nmm", "share_of_atoms": 0.436, "formation_energy_eV_per_atom": -0.699}, {"formula": "Ba2Mg12Sn7", "space_group": "P-3", "share_of_atoms": 0.382, "formation_energy_eV_per_atom": -0.392, "structure_is_from": "Alexandria"}, {"formula": "Mg", "share_of_atoms": 0.182}], "energy_above_that_mixture_meV_per_atom": 28}, "notes_on_the_results": {"notes": ["The relaxed crystal is itself among the listed phases, one from Alexandria.", "No moments survive from a start with parallel spins."]}, "run_times": {"relaxation_and_ground_state": ["The learned potential PET-MAD, first guess at the structure, which DFT may not use (11 atoms): 12 s on 4 vCPUs (AMD EPYC).", "r²SCAN single point, 4 runs (11 atoms): from 12 s (128 k-points, light settings) to 25 s (360 k-points) on 4 vCPUs (AMD EPYC), summing to 82 s.", "r²SCAN relaxation (11 atoms, 200 k-points, 4 steps): 12 s on 16 vCPUs (AMD EPYC).", "r²SCAN single point with band energies (11 atoms, 200 k-points, bands at 88 k-points): 17 s on 16 vCPUs (AMD EPYC).", "r²SCAN single point with density of states (11 atoms, 96 k-points, 768-point k-mesh for the density of states): 13 s on 16 vCPUs (AMD EPYC).", "r²SCAN+SOC single point with density of states (11 atoms, 96 k-points, 768-point k-mesh for the density of states): 34 s on 16 vCPUs (AMD EPYC).", "Together these used 27 vCPU-minutes."]}}